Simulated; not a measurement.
{"formula": "HfZr2NiIr2Al3", "space_group": "Amm2", "property": "plasma frequency and Fermi velocity", "method": {"name": "r²SCAN", "program": "The DFT code and BoltzTraP2 26.3.1", "known_error": "In our tests on 28 metals, its plasma frequencies missed the measured ones by 13% in the median and were mostly too high, most of all in the magnets Fe and FeSn, at 1.7 and 2.6 times the measured."}, "notes": ["BoltzTraP2 interpolated the bands from 228 irreducible k-points. The sums over the Fermi surface are at 300 K, without spin–orbit coupling. The plasma frequency is Drude's, unscreened. All electrons are taken to have one mean free path λ, which isn't calculated. Correlations that make electrons heavier are left out."], "values": {"plasma_frequency_eV": 3.63, "rms_fermi_velocity_1e5_m_per_s": 4.42, "resistivity_times_mean_free_path_1e-16_ohm_m2": 18.5, "lowest_plasma_frequency_eV": 1.77, "highest_plasma_frequency_eV": 5.76, "resistivity_times_mean_free_path_along_best_axis_1e-16_ohm_m2": 7.77, "resistivity_times_mean_free_path_along_worst_axis_1e-16_ohm_m2": 59.9}, "structure": {"cell": {"a": 3.451, "b": 12.263, "c": 7.109}, "sites": [["Hf", "2a", 0, 0, 0], ["Zr", "4d", 0, 0.2021, 0.3944], ["Ni", "2a", 0, 0, 0.5981], ["Ir", "4e", 0.5, 0.1654, 0.0959], ["Al", "2b", 0.5, 0, 0.3503], ["Al", "4e", 0.5, 0.1228, 0.7206]], "relaxed_in": "r²SCAN", "starting_structure": "a calculated one from the Open Quantum Materials Database"}, "ground_state": {"method": "r²SCAN", "program": "dft", "energy_above_hull_meV_per_atom": 18, "magnetic_order": "none"}, "notes_on_the_results": {"notes": ["The plasma frequency is 5.76 eV along a, 1.80 along c and 1.77 along b, with a root mean square of 3.63. On their own k-mesh, these sums have 0.43 states per eV and atom at the Fermi level.", "The resistivity times λ is 7.77 × 10⁻¹⁶ Ω m² along a, 58.4 along c and 59.9 along b, with a harmonic mean of 18.5."]}, "run_times": {"this_property": ["r²SCAN single point with band energies (9 atoms, 288 k-points, bands at 92 k-points): 31 s on 4 vCPUs (AMD EPYC).", "r²SCAN single point with band energies, 2 runs (9 atoms, 288 k-points): 17 s (bands at 228 k-points) and 21 s (bands at 320 k-points) on 16 vCPUs (AMD EPYC).", "BoltzTraP2, band interpolation and Boltzmann transport, 2 runs (9 atoms, 6 bands): 4 s (92 irreducible k-points) and 4 s (228 irreducible k-points) on 4 vCPUs (Intel Xeon).", "Together these used 13 vCPU-minutes."]}}